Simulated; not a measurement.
{"material": "amorphous Al₇₄Si₂₆ oxide", "nominal_atomic_percent": {"Al": 28.14, "O": 61.98, "Si": 9.89}, "how_its_cells_were_made": "The learned potential PET-MAD-S 1.6 cooled 6 melts of about 100 atoms (starting temperature 3900 to 4200 K) at 85 to 93 K/ps, with its pressure corrected to DFT's, to 45% of their starting temperature, and then to 300 K in a few ps. VASP, in r²SCAN+rVV10 without spin, then relaxed each glass's atoms and volume at 0 K. Springs kept the hot anions from pairing. So fast a quench leaves more disorder than a real glass has, and the composition may really crystallise or unmix.", "cell": "Number 4 of 6. One cell's values scatter about the glass's.", "atoms_in_the_cell": {"Al": 28, "O": 62, "Si": 10}, "structure": {"method": "A learned potential's quench, last relaxed in r²SCAN+rVV10 by our DFT code.", "cubic_cell_side_angstrom": 10.545, "positions_angstrom": {"Al": [[1.54, 4.4, 8.01], [7.31, 0.83, 1.28], [3.06, 8.86, 10.5], [2.65, 1.26, 9.39], [10.49, 2.85, 2.05], [9.97, 5.18, 10.52], [2.29, 6.76, 8.96], [7.49, 3.65, 0.96], [1.85, 0.25, 1.72], [7.37, 6.15, 7.54], [5.14, 8.11, 8.18], [1.46, 9.84, 7.93], [1.96, 5.32, 0.58], [8.08, 4.33, 3.61], [8.28, 8.58, 8.69], [7.97, 0.82, 8.89], [1.42, 6.32, 3.5], [10.25, 10.51, 0.09], [2.91, 4.13, 5.25], [7.28, 6.53, 1.43], [10.3, 7.79, 0.73], [3.92, 6.86, 1.66], [0.43, 1.91, 7.77], [9.89, 10.09, 6.43], [3.26, 1.21, 3.94], [3.64, 1.33, 6.58], [4.61, 2.37, 1.17], [10.46, 7.1, 6.76]], "O": [[5.84, 10.46, 1.09], [6.55, 7.98, 0.85], [8.11, 6.08, 3.15], [8.93, 6.51, 0.62], [4.32, 3.98, 1.75], [4.85, 2.23, 7.3], [4.07, 4.77, 4.24], [6.78, 9.81, 4.77], [2.29, 10.29, 3.49], [3.97, 6.76, 8.08], [9.51, 8.86, 10.02], [5.85, 5.8, 6.66], [1.84, 2.63, 8.54], [1.23, 6.2, 7.52], [2.79, 0.08, 0.2], [0.7, 0.61, 6.68], [7.05, 9.81, 9.42], [6.4, 2.33, 1.19], [8.51, 8.53, 3.2], [1.33, 4.91, 4.65], [8.89, 7.17, 7.58], [0.5, 1.33, 1.31], [8.77, 3.42, 2.22], [8.66, 10.13, 7.71], [9.19, 4.2, 4.92], [0.41, 8.77, 6.93], [8.69, 3.82, 10.24], [8.65, 0.84, 0.06], [2.42, 4.99, 9.46], [9.24, 2.16, 8.19], [4.22, 2.16, 9.93], [3.39, 8.57, 1.93], [3.25, 4.57, 6.91], [6.74, 7.48, 8.55], [10.38, 4.5, 8.81], [0.71, 0.46, 9.19], [5.19, 9.12, 6.79], [6.77, 2.11, 9.02], [5.18, 4.35, 8.73], [0.75, 6.54, 10.44], [6.65, 5.08, 0.82], [3.43, 1.53, 2.25], [0.71, 9.35, 1.17], [8.04, 0.54, 2.78], [0.61, 3.39, 6.52], [4.4, 0.47, 5.17], [4.47, 8.73, 4.22], [3.28, 7.02, 0.05], [2.11, 8.56, 9.0], [4.7, 8.97, 9.72], [0.47, 2.71, 3.73], [2.49, 5.9, 2.17], [2.87, 2.34, 5.24], [7.94, 4.54, 7.74], [0.01, 6.99, 2.6], [0.57, 4.23, 1.07], [9.35, 10.3, 4.86], [2.99, 0.31, 7.86], [9.91, 6.95, 5.07], [5.29, 6.32, 2.56], [2.12, 7.71, 4.22], [6.41, 3.99, 3.51]], "Si": [[3.03, 8.8, 3.52], [5.31, 2.72, 8.74], [5.29, 9.61, 5.29], [9.27, 7.16, 3.62], [0.16, 3.71, 4.96], [8.94, 3.72, 8.63], [8.15, 9.97, 3.9], [4.6, 5.31, 7.54], [6.06, 9.27, 0.06], [5.07, 4.73, 2.99]]}}, "density": {"method": "The volume that VASP's r²SCAN+rVV10 gave after the learned potential's quench.", "known_error": "It was 4% from the measured density (root mean square) in 45 oxide glasses and dense films.", "g_per_cm3": 2.87}, "thermal_conductivity": {"method": "Calculated by the harmonic theory of Allen and Feldman, in r²SCAN+rVV10 without spin, by our plane-wave PAW DFT code. That relaxed the cell's atoms again at its volume, to 0.003 eV/Å, and found its force constants by perturbation theory, at 500 eV and Γ. They were interpolated to 4×4×4 wavevectors, with the long-ranged forces of the Born charges. A mode's diffusivity sums its couplings to the others by the heat flux, and we gave that sum's delta function a Gaussian's standard deviation of 1.5 meV, which is four spacings of the lower half of the modes. The modes have Bose–Einstein statistics, and the structure is frozen at every temperature. Anharmonicity, the long free paths of sound waves, any electrons' heat and a film's interfaces are left out.", "known_error": "It usually reads low, and it failed its check on films. For about 55 bulk oxide glasses at room temperature, it gave a median 0.8 of the measured value, and 0.65 to 1.1 for eight in ten. About a quarter of those were measured as diffusivities, which we multiplied by our own heat capacities. For 19 oxide and nitride films the median was 0.8 too, but that range was 0.5 to 1.6, and it predicted the changes between one laboratory's films no better than assuming none. In–Zn and In–Ga–Zn oxides read 0.45 to 0.75, and no oxide of Hf or Zr could be checked. Other temperatures are nearly unchecked, and the cold values can be much lower still, as Si₃N₄'s was at 100 K.", "at_300_k_w_per_m_k": 1.22, "along_x_y_and_z_at_300_k_w_per_m_k": [1.26, 1.32, 1.07], "by_temperature_w_per_m_k": {"100 K": 0.491, "150 K": 0.757, "200 K": 0.959, "250 K": 1.11, "300 K": 1.22, "400 K": 1.36, "500 K": 1.44, "600 K": 1.5}}, "dielectric_response": {"method": "Perturbation theory in r²SCAN+rVV10 by our DFT code, on a shifted 2×2×2 mesh, with the ions' part from the harmonic modes at Γ. One soft mode can dominate that part in a cell.", "known_error": "These weren't themselves checked against measurements. In 356 oxide cells both constants were a median 2% above those of a method in VASP, whose static constant erred by about 25% against measured oxides. That one was 1.6 to 1.8 times too high for five of nine films with much La or Zr, and only 0.4 to 0.6 of the four highest measured constants, those of Nb₂O₅, SrTa₂O₆, LaLuO₃ and a bismuth borate.", "electronic_dielectric_constant": 2.6, "static_dielectric_constant": 6.71, "mean_born_charges_e": {"Al": 2.75, "O": -1.75, "Si": 3.18}}, "run_times": ["r²SCAN+rVV10 relaxation, perturbation theory with a field and Allen–Feldman sums in our DFT code (100 atoms): 339 s on 16 vCPUs (AMD EPYC)."]}